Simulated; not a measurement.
{"formula": "Ca2TiO4", "space_group": "Pnma", "property": "shifts of the vibrations at Γ with pressure", "method": {"name": "harmonic modes at Γ, from force constants by perturbation theory in r²SCAN, in cells with 2% less and more volume, with the shape and atoms relaxed", "program": "The DFT code, with our own scripts for the modes and their slopes", "known_error": "In our tests on 14 insulators without moments, half of 62 measured slopes, all under 10 cm⁻¹ per GPa, were met within 0.4, and nine in ten within 1.1."}, "notes": ["A Grüneisen parameter is −d ln ν/d ln V, and a slope is that times the frequency over the bulk modulus, both at zero pressure and 0 K.", "In our tests, two codes' Grüneisen parameters differed by up to 0.15 for lines above 170 cm⁻¹, and mostly by up to 0.4 for those from 90 to 150, and none under 90 was compared. For a line near 90 cm⁻¹ that pressure softens fast, they were −5.9 and −4.4.", "Polar modes are taken at their transverse frequencies.", "The remaining notes are on the crystal's structure and ground state.", "In a wide-gap oxide of Ti, V, Nb, Ta, Mo or W, the gap in r²SCAN is typically 0 to 15% below the measured edge of absorption, by our tests."], "structure": {"cell": {"a": 11.356, "b": 6.754, "c": 5.39}, "sites": [["Ca", "4a", 0, 0, 0], ["Ca", "4c", 0.2223, 0.25, 0.4929], ["Ti", "4c", 0.4038, 0.25, 0.9351], ["O", "4c", 0.0479, 0.25, 0.7152], ["O", "4c", 0.4071, 0.25, 0.2755], ["O", "8d", 0.1633, 0.5397, 0.2802]], "relaxed_in": "r²SCAN", "starting_structure": "a guess, made by putting other elements into another crystal's structure, and relaxing or resizing it with learned potentials"}, "values": {"highest_mode_slope_cm-1_per_GPa": 4.1, "highest_mode_gruneisen_parameter": 0.47, "least_gruneisen_parameter_of_modes_from_50_cm-1": -1.3, "modes": [{"frequency_cm-1": 69, "symmetry": "Au", "allowed_in": "neither Raman nor infrared", "gruneisen_parameter": -1.3, "slope_cm-1_per_GPa": -1.0, "kinetic_energy_and_motion": "Ca 63%, O 24%"}, {"frequency_cm-1": 105, "symmetry": "B3u", "allowed_in": "infrared", "gruneisen_parameter": 1.1, "slope_cm-1_per_GPa": 1.3, "kinetic_energy_and_motion": "Ca 35%, O 33%, Ti 31%; shifts TiO₄ groups"}, {"frequency_cm-1": 115, "symmetry": "B3g", "allowed_in": "Raman", "gruneisen_parameter": 0.0, "slope_cm-1_per_GPa": 0.0, "kinetic_energy_and_motion": "Ca 51%, O 27%, Ti 22%"}, {"frequency_cm-1": 115, "symmetry": "Au", "allowed_in": "neither Raman nor infrared", "gruneisen_parameter": -0.8, "slope_cm-1_per_GPa": -1.0, "kinetic_energy_and_motion": "Ca 39%, O 35%, Ti 26%"}, {"frequency_cm-1": 125, "symmetry": "B2u", "allowed_in": "infrared", "gruneisen_parameter": -0.7, "slope_cm-1_per_GPa": -1.0, "kinetic_energy_and_motion": "Ca 82%"}, {"frequency_cm-1": 130, "symmetry": "Ag", "allowed_in": "Raman", "gruneisen_parameter": 0.7, "slope_cm-1_per_GPa": 1.0, "kinetic_energy_and_motion": "Ca 45%, O 29%, Ti 25%"}, {"frequency_cm-1": 143, "symmetry": "B1u", "allowed_in": "infrared", "gruneisen_parameter": 1.4, "slope_cm-1_per_GPa": 2.4, "kinetic_energy_and_motion": "Ca 44%, O 30%, Ti 26%"}, {"frequency_cm-1": 148, "symmetry": "B1g", "allowed_in": "Raman", "gruneisen_parameter": 0.9, "slope_cm-1_per_GPa": 1.6, "kinetic_energy_and_motion": "Ti 38%, Ca 34%, O 28%"}, {"frequency_cm-1": 155, "symmetry": "Ag", "allowed_in": "Raman", "gruneisen_parameter": 0.6, "slope_cm-1_per_GPa": 1.0, "kinetic_energy_and_motion": "Ti 41%, O 30%, Ca 29%; shifts TiO₄ groups"}, {"frequency_cm-1": 159, "symmetry": "B2g", "allowed_in": "Raman", "gruneisen_parameter": 0.8, "slope_cm-1_per_GPa": 1.5, "kinetic_energy_and_motion": "Ti 40%, Ca 34%, O 26%; shifts TiO₄ groups"}, {"frequency_cm-1": 168, "symmetry": "Au", "allowed_in": "neither Raman nor infrared", "gruneisen_parameter": 0.6, "slope_cm-1_per_GPa": 1.2, "kinetic_energy_and_motion": "Ca 80%"}, {"frequency_cm-1": 185, "symmetry": "B2g", "allowed_in": "Raman", "gruneisen_parameter": 1.27, "slope_cm-1_per_GPa": 2.7, "kinetic_energy_and_motion": "Ca 36%, O 34%, Ti 30%; shifts TiO₄ groups"}, {"frequency_cm-1": 188, "symmetry": "B1u", "allowed_in": "infrared", "gruneisen_parameter": 0.32, "slope_cm-1_per_GPa": 0.7, "kinetic_energy_and_motion": "Ca 70%, Ti 21%"}, {"frequency_cm-1": 192, "symmetry": "B2u", "allowed_in": "infrared", "gruneisen_parameter": 0.62, "slope_cm-1_per_GPa": 1.3, "kinetic_energy_and_motion": "Ca 87%"}, {"frequency_cm-1": 194, "symmetry": "B3u", "allowed_in": "infrared", "gruneisen_parameter": 1.14, "slope_cm-1_per_GPa": 2.5, "kinetic_energy_and_motion": "Ca 80%"}, {"frequency_cm-1": 204, "symmetry": "B1u", "allowed_in": "infrared", "gruneisen_parameter": 0.38, "slope_cm-1_per_GPa": 0.9, "kinetic_energy_and_motion": "Ca 76%, O 23%"}, {"frequency_cm-1": 205, "symmetry": "B2u", "allowed_in": "infrared", "gruneisen_parameter": 1.31, "slope_cm-1_per_GPa": 3.0, "kinetic_energy_and_motion": "Ca 76%"}, {"frequency_cm-1": 205, "symmetry": "B3u", "allowed_in": "infrared", "gruneisen_parameter": 1.43, "slope_cm-1_per_GPa": 3.3, "kinetic_energy_and_motion": "Ca 82%"}, {"frequency_cm-1": 208, "symmetry": "B3g", "allowed_in": "Raman", "gruneisen_parameter": 1.27, "slope_cm-1_per_GPa": 3.0, "kinetic_energy_and_motion": "O 85%; turns TiO₄ groups"}, {"frequency_cm-1": 212, "symmetry": "Au", "allowed_in": "neither Raman nor infrared", "gruneisen_parameter": 1.71, "slope_cm-1_per_GPa": 4.1, "kinetic_energy_and_motion": "Ca 76%, O 23%"}, {"frequency_cm-1": 213, "symmetry": "B1g", "allowed_in": "Raman", "gruneisen_parameter": 1.87, "slope_cm-1_per_GPa": 4.5, "kinetic_energy_and_motion": "Ca 40%, O 37%, Ti 22%"}, {"frequency_cm-1": 230, "symmetry": "B1u", "allowed_in": "infrared", "gruneisen_parameter": 1.59, "slope_cm-1_per_GPa": 4.1, "kinetic_energy_and_motion": "Ca 74%, Ti 18%"}, {"frequency_cm-1": 230, "symmetry": "B3g", "allowed_in": "Raman", "gruneisen_parameter": 2.44, "slope_cm-1_per_GPa": 6.3, "kinetic_energy_and_motion": "Ca 46%, O 31%, Ti 23%"}, {"frequency_cm-1": 233, "symmetry": "Ag", "allowed_in": "Raman", "gruneisen_parameter": 1.67, "slope_cm-1_per_GPa": 4.4, "kinetic_energy_and_motion": "Ca 54%, O 28%, Ti 19%"}, {"frequency_cm-1": 236, "symmetry": "B1g", "allowed_in": "Raman", "gruneisen_parameter": 1.37, "slope_cm-1_per_GPa": 3.6, "kinetic_energy_and_motion": "O 86%; turns TiO₄ groups"}, {"frequency_cm-1": 238, "symmetry": "B2u", "allowed_in": "infrared", "gruneisen_parameter": 2.3, "slope_cm-1_per_GPa": 6.2, "kinetic_energy_and_motion": "O 78%, Ca 21%; turns TiO₄ groups"}, {"frequency_cm-1": 242, "symmetry": "B2g", "allowed_in": "Raman", "gruneisen_parameter": 1.74, "slope_cm-1_per_GPa": 4.8, "kinetic_energy_and_motion": "Ca 37%, O 36%, Ti 27%; shifts TiO₄ groups"}, {"frequency_cm-1": 253, "symmetry": "Ag", "allowed_in": "Raman", "gruneisen_parameter": 2.23, "slope_cm-1_per_GPa": 6.4, "kinetic_energy_and_motion": "Ca 58%, O 26%, Ti 16%"}, {"frequency_cm-1": 253, "symmetry": "Au", "allowed_in": "neither Raman nor infrared", "gruneisen_parameter": 1.78, "slope_cm-1_per_GPa": 5.1, "kinetic_energy_and_motion": "O 63%, Ca 37%; turns TiO₄ groups"}, {"frequency_cm-1": 259, "symmetry": "B2g", "allowed_in": "Raman", "gruneisen_parameter": 0.59, "slope_cm-1_per_GPa": 1.7, "kinetic_energy_and_motion": "Ca 63%, O 22%"}, {"frequency_cm-1": 268, "symmetry": "B3u", "allowed_in": "infrared", "gruneisen_parameter": 2.07, "slope_cm-1_per_GPa": 6.3, "kinetic_energy_and_motion": "Ca 69%, O 30%"}, {"frequency_cm-1": 286, "symmetry": "Ag", "allowed_in": "Raman", "gruneisen_parameter": 1.45, "slope_cm-1_per_GPa": 4.7, "kinetic_energy_and_motion": "O 96%; turns TiO₄ groups"}, {"frequency_cm-1": 288, "symmetry": "Au", "allowed_in": "neither Raman nor infrared", "gruneisen_parameter": 1.16, "slope_cm-1_per_GPa": 3.8, "kinetic_energy_and_motion": "O 51%, Ca 40%"}, {"frequency_cm-1": 288, "symmetry": "B1u", "allowed_in": "infrared", "gruneisen_parameter": 1.53, "slope_cm-1_per_GPa": 5.0, "kinetic_energy_and_motion": "Ca 55%, O 36%"}, {"frequency_cm-1": 289, "symmetry": "B3u", "allowed_in": "infrared", "gruneisen_parameter": 1.2, "slope_cm-1_per_GPa": 3.9, "kinetic_energy_and_motion": "Ca 61%, O 31%"}, {"frequency_cm-1": 294, "symmetry": "B2u", "allowed_in": "infrared", "gruneisen_parameter": 1.11, "slope_cm-1_per_GPa": 3.7, "kinetic_energy_and_motion": "Ca 65%, O 19%, Ti 16%"}, {"frequency_cm-1": 298, "symmetry": "B2g", "allowed_in": "Raman", "gruneisen_parameter": 1.55, "slope_cm-1_per_GPa": 5.2, "kinetic_energy_and_motion": "O 96%; turns TiO₄ groups"}, {"frequency_cm-1": 301, "symmetry": "B1u", "allowed_in": "infrared", "gruneisen_parameter": 2.14, "slope_cm-1_per_GPa": 7.3, "kinetic_energy_and_motion": "O 76%, Ca 23%; turns TiO₄ groups"}, {"frequency_cm-1": 306, "symmetry": "B2u", "allowed_in": "infrared", "gruneisen_parameter": 2.16, "slope_cm-1_per_GPa": 7.5, "kinetic_energy_and_motion": "O 90%; turns TiO₄ groups"}, {"frequency_cm-1": 306, "symmetry": "Au", "allowed_in": "neither Raman nor infrared", "gruneisen_parameter": 2.21, "slope_cm-1_per_GPa": 7.6, "kinetic_energy_and_motion": "O 54%, Ca 42%"}, {"frequency_cm-1": 309, "symmetry": "B1g", "allowed_in": "Raman", "gruneisen_parameter": 1.89, "slope_cm-1_per_GPa": 6.6, "kinetic_energy_and_motion": "O 91%; turns TiO₄ groups"}, {"frequency_cm-1": 311, "symmetry": "B3g", "allowed_in": "Raman", "gruneisen_parameter": 1.41, "slope_cm-1_per_GPa": 5.0, "kinetic_energy_and_motion": "O 98%; turns TiO₄ groups"}, {"frequency_cm-1": 319, "symmetry": "B3u", "allowed_in": "infrared", "gruneisen_parameter": 1.36, "slope_cm-1_per_GPa": 4.9, "kinetic_energy_and_motion": "O 71%, Ca 26%"}, {"frequency_cm-1": 334, "symmetry": "B1g", "allowed_in": "Raman", "gruneisen_parameter": 1.14, "slope_cm-1_per_GPa": 4.3, "kinetic_energy_and_motion": "O 98%; bends TiO₄ groups"}, {"frequency_cm-1": 334, "symmetry": "B1u", "allowed_in": "infrared", "gruneisen_parameter": 1.04, "slope_cm-1_per_GPa": 3.9, "kinetic_energy_and_motion": "O 62%, Ca 33%"}, {"frequency_cm-1": 336, "symmetry": "Au", "allowed_in": "neither Raman nor infrared", "gruneisen_parameter": 1.45, "slope_cm-1_per_GPa": 5.5, "kinetic_energy_and_motion": "O 77%, Ca 21%"}, {"frequency_cm-1": 338, "symmetry": "B3u", "allowed_in": "infrared", "gruneisen_parameter": 1.05, "slope_cm-1_per_GPa": 4.0, "kinetic_energy_and_motion": "O 74%, Ca 18%; bends TiO₄ groups"}, {"frequency_cm-1": 341, "symmetry": "B3g", "allowed_in": "Raman", "gruneisen_parameter": 1.43, "slope_cm-1_per_GPa": 5.5, "kinetic_energy_and_motion": "O 98%; bends TiO₄ groups"}, {"frequency_cm-1": 346, "symmetry": "B2u", "allowed_in": "infrared", "gruneisen_parameter": 1.26, "slope_cm-1_per_GPa": 4.9, "kinetic_energy_and_motion": "O 78%; bends TiO₄ groups"}, {"frequency_cm-1": 346, "symmetry": "Ag", "allowed_in": "Raman", "gruneisen_parameter": 1.7, "slope_cm-1_per_GPa": 6.7, "kinetic_energy_and_motion": "O 88%; bends TiO₄ groups"}, {"frequency_cm-1": 348, "symmetry": "B3u", "allowed_in": "infrared", "gruneisen_parameter": 1.43, "slope_cm-1_per_GPa": 5.6, "kinetic_energy_and_motion": "Ca 68%, O 29%"}, {"frequency_cm-1": 357, "symmetry": "B2g", "allowed_in": "Raman", "gruneisen_parameter": 1.51, "slope_cm-1_per_GPa": 6.1, "kinetic_energy_and_motion": "O 90%; bends TiO₄ groups"}, {"frequency_cm-1": 362, "symmetry": "B1u", "allowed_in": "infrared", "gruneisen_parameter": 1.53, "slope_cm-1_per_GPa": 6.2, "kinetic_energy_and_motion": "O 65%, Ca 29%"}, {"frequency_cm-1": 367, "symmetry": "B2u", "allowed_in": "infrared", "gruneisen_parameter": 1.01, "slope_cm-1_per_GPa": 4.2, "kinetic_energy_and_motion": "O 95%; bends TiO₄ groups"}, {"frequency_cm-1": 372, "symmetry": "Au", "allowed_in": "neither Raman nor infrared", "gruneisen_parameter": 0.84, "slope_cm-1_per_GPa": 3.5, "kinetic_energy_and_motion": "O 93%; bends TiO₄ groups"}, {"frequency_cm-1": 381, "symmetry": "B1u", "allowed_in": "infrared", "gruneisen_parameter": 1.22, "slope_cm-1_per_GPa": 5.2, "kinetic_energy_and_motion": "O 59%, Ca 40%"}, {"frequency_cm-1": 383, "symmetry": "Ag", "allowed_in": "Raman", "gruneisen_parameter": 0.62, "slope_cm-1_per_GPa": 2.7, "kinetic_energy_and_motion": "O 89%; bends TiO₄ groups"}, {"frequency_cm-1": 407, "symmetry": "B3u", "allowed_in": "infrared", "gruneisen_parameter": 1.2, "slope_cm-1_per_GPa": 5.5, "kinetic_energy_and_motion": "O 83%; bends TiO₄ groups"}, {"frequency_cm-1": 428, "symmetry": "B1g", "allowed_in": "Raman", "gruneisen_parameter": 0.69, "slope_cm-1_per_GPa": 3.3, "kinetic_energy_and_motion": "O 95%; bends TiO₄ groups"}, {"frequency_cm-1": 432, "symmetry": "B1u", "allowed_in": "infrared", "gruneisen_parameter": 0.74, "slope_cm-1_per_GPa": 3.6, "kinetic_energy_and_motion": "O 70%, Ti 19%; bends TiO₄ groups"}, {"frequency_cm-1": 432, "symmetry": "B2g", "allowed_in": "Raman", "gruneisen_parameter": 1.03, "slope_cm-1_per_GPa": 5.0, "kinetic_energy_and_motion": "O 87%; bends TiO₄ groups"}, {"frequency_cm-1": 440, "symmetry": "B3g", "allowed_in": "Raman", "gruneisen_parameter": 0.69, "slope_cm-1_per_GPa": 3.4, "kinetic_energy_and_motion": "O 95%; bends TiO₄ groups"}, {"frequency_cm-1": 448, "symmetry": "B3u", "allowed_in": "infrared", "gruneisen_parameter": 0.87, "slope_cm-1_per_GPa": 4.4, "kinetic_energy_and_motion": "O 73%, Ti 15%; bends TiO₄ groups"}, {"frequency_cm-1": 465, "symmetry": "Ag", "allowed_in": "Raman", "gruneisen_parameter": 0.94, "slope_cm-1_per_GPa": 4.9, "kinetic_energy_and_motion": "O 84%, Ti 15%; bends TiO₄ groups"}, {"frequency_cm-1": 494, "symmetry": "B2g", "allowed_in": "Raman", "gruneisen_parameter": 0.96, "slope_cm-1_per_GPa": 5.4, "kinetic_energy_and_motion": "O 77%, Ti 16%; bends TiO₄ groups"}, {"frequency_cm-1": 665, "symmetry": "Ag", "allowed_in": "Raman", "gruneisen_parameter": 0.54, "slope_cm-1_per_GPa": 4.1, "kinetic_energy_and_motion": "O 67%, Ti 33%; stretches Ti–O antisymmetrically"}, {"frequency_cm-1": 670, "symmetry": "B2u", "allowed_in": "infrared", "gruneisen_parameter": 0.46, "slope_cm-1_per_GPa": 3.5, "kinetic_energy_and_motion": "O 67%, Ti 33%; stretches Ti–O antisymmetrically"}, {"frequency_cm-1": 677, "symmetry": "B3u", "allowed_in": "infrared", "gruneisen_parameter": 0.55, "slope_cm-1_per_GPa": 4.2, "kinetic_energy_and_motion": "O 67%, Ti 32%; stretches Ti–O antisymmetrically"}, {"frequency_cm-1": 678, "symmetry": "B2g", "allowed_in": "Raman", "gruneisen_parameter": 0.55, "slope_cm-1_per_GPa": 4.2, "kinetic_energy_and_motion": "O 67%, Ti 32%; stretches Ti–O antisymmetrically"}, {"frequency_cm-1": 681, "symmetry": "B1u", "allowed_in": "infrared", "gruneisen_parameter": 0.78, "slope_cm-1_per_GPa": 6.0, "kinetic_energy_and_motion": "O 63%, Ti 36%; stretches Ti–O antisymmetrically"}, {"frequency_cm-1": 682, "symmetry": "B3g", "allowed_in": "Raman", "gruneisen_parameter": 0.44, "slope_cm-1_per_GPa": 3.4, "kinetic_energy_and_motion": "O 65%, Ti 35%; stretches Ti–O antisymmetrically"}, {"frequency_cm-1": 691, "symmetry": "Ag", "allowed_in": "Raman", "gruneisen_parameter": 0.78, "slope_cm-1_per_GPa": 6.1, "kinetic_energy_and_motion": "O 67%, Ti 33%; stretches Ti–O antisymmetrically"}, {"frequency_cm-1": 693, "symmetry": "B3u", "allowed_in": "infrared", "gruneisen_parameter": 0.7, "slope_cm-1_per_GPa": 5.5, "kinetic_energy_and_motion": "O 69%, Ti 30%; stretches Ti–O antisymmetrically"}, {"frequency_cm-1": 699, "symmetry": "Au", "allowed_in": "neither Raman nor infrared", "gruneisen_parameter": 0.42, "slope_cm-1_per_GPa": 3.3, "kinetic_energy_and_motion": "O 66%, Ti 33%; stretches Ti–O antisymmetrically"}, {"frequency_cm-1": 700, "symmetry": "B2g", "allowed_in": "Raman", "gruneisen_parameter": 0.78, "slope_cm-1_per_GPa": 6.2, "kinetic_energy_and_motion": "O 72%, Ti 28%; stretches Ti–O antisymmetrically"}, {"frequency_cm-1": 713, "symmetry": "B1g", "allowed_in": "Raman", "gruneisen_parameter": 0.4, "slope_cm-1_per_GPa": 3.2, "kinetic_energy_and_motion": "O 64%, Ti 35%; stretches Ti–O antisymmetrically"}, {"frequency_cm-1": 748, "symmetry": "B1u", "allowed_in": "infrared", "gruneisen_parameter": 0.41, "slope_cm-1_per_GPa": 3.5, "kinetic_energy_and_motion": "O 94%; stretches Ti–O"}, {"frequency_cm-1": 750, "symmetry": "Ag", "allowed_in": "Raman", "gruneisen_parameter": 0.41, "slope_cm-1_per_GPa": 3.5, "kinetic_energy_and_motion": "O 96%; stretches Ti–O symmetrically"}, {"frequency_cm-1": 758, "symmetry": "B3u", "allowed_in": "infrared", "gruneisen_parameter": 0.44, "slope_cm-1_per_GPa": 3.8, "kinetic_energy_and_motion": "O 91%; stretches Ti–O"}, {"frequency_cm-1": 766, "symmetry": "B2g", "allowed_in": "Raman", "gruneisen_parameter": 0.45, "slope_cm-1_per_GPa": 3.9, "kinetic_energy_and_motion": "O 92%; stretches Ti–O"}, {"frequency_cm-1": 772, "symmetry": "B1u", "allowed_in": "infrared", "gruneisen_parameter": 0.47, "slope_cm-1_per_GPa": 4.1, "kinetic_energy_and_motion": "O 71%, Ti 27%; stretches Ti–O antisymmetrically"}], "bulk_modulus_GPa": 89, "percent_change_of_axes_for_1_percent_of_volume": {"a": 0.48, "b": 0.34, "c": 0.18}}, "ground_state": {"method": "r²SCAN", "program": "dft", "energy_above_hull_meV_per_atom": 0, "magnetic_order": "none"}, "notes_on_the_results": {"notes": ["A separate calculation of its harmonic spectrum, by frozen waves, found no imaginary mode at its own wavevectors."]}, "run_times": {"this_property": ["r²SCAN relaxation in a fixed cell, 6 runs (28 atoms, 108 k-points): from 13 s (1 step) to 32 s (4 steps) on 16 vCPUs (AMD EPYC), summing to 2.2 min.", "r²SCAN DFPT Γ-point phonons with their ground state, 3 runs (28 atoms, 24 k-points): 45 to 57 s each on 16 vCPUs, summing to 2.5 min.", "Together these used 76 vCPU-minutes."]}}